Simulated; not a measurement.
{"formula": "Ba3U2O7", "space_group": "C2", "property": "orbital make-up of the electronic states", "method": {"name": "r²SCAN+U (U = 1 eV on uranium), with Löwdin's projections of the states", "program": "dft", "known_error": "We haven't tested it with a U on an f shell, and without a U another choice of orbitals often changes a share by 10 to 60% of itself, and typically moves a centre by 0.1 eV, or by 0.3 for an early metal's d and 0.7 for a metal's p."}, "notes": ["The DFT code projects the states on free atoms' orbitals, made orthogonal by Löwdin's method, and our own script averages over energy, so counts and shares are approximate.", "A shell's centre is the mean energy of the middle 80% of its filled states, over all its element's atoms, and its marks are the means around their 10% and 90% points. Its count includes its share of the bonds, so a formally empty shell has one too.", "What a shell has below the lowest energy that is counted, as in the 2s bands of N, O and F, is left out, so its count can be short.", "Energies are from the valence-band top, and states are counted down to −12 eV, or −17 for Ba 5p. A shell may have gaps between its marks, so its centre is a mean and needn't be a level. Weight in a distant band can pull a mark far out, and the centre too.", "The U lowers the filled states of the shell that it acts on and raises the empty ones, so these figures depend on its size.", "In reality the 5f states of U are much changed by spin–orbit coupling and by correlation, which are left out, so their figures are only a rough guide.", "The shares of the highest filled and the lowest empty state are means over any states that are degenerate with them. Those within 0.3 eV can differ, since a flatter band nearby can outweigh that state.", "The rest of the states lies in shells that aren't named, such as most elements' outer s, or in no orbital, as between the atoms. Most metals' empty p shells aren't projected on, so their neighbours' counts and shares take in part of that weight.", "The empty d shell of Ba is projected on for the shares, and not for the counts.", "The d shells of Ba and U are wide enough to take in part of the neighbours' states, so their weight in the filled states can be too high.", "These states are calculated without spin–orbit coupling, which would split Ba 5p.", "The remaining notes are on the crystal's structure and ground state.", "The ground state's moments on uranium are the spins alone, without the orbital moments that spin–orbit coupling brings. The real moments on uranium, and their order, may be quite different, or they may vanish.", "In our tests on UO₂, CeO₂ and CeF₃, the gap in r²SCAN+U was about 1 to 3 eV too narrow (against the measured gaps in Chen and Kaltsoyannis, J. Phys. Chem. C 126, 11426, 2022; Lukens et al., Chemical Science, 2023; and Itoh et al., Journal of Luminescence, 2009).", "With spin–orbit coupling a gap in r²SCAN+U is usually too narrow, so it needn't be nearer the real one than the gap without.", "r²SCAN+U can choose the wrong magnetic order, or give one to a crystal that really has none."], "caution": "The crystal's structure or ground state is in some doubt; see the notes after the results.", "values": {"filled_shells": {"Ba 5p": {"electrons_per_atom": 5.9, "centre_eV": -14.36, "lower_mark_eV": -14.7, "upper_mark_eV": -13.9}, "U 6d": {"electrons_per_atom": 1.5, "centre_eV": -5.51, "lower_mark_eV": -6.2, "upper_mark_eV": -4.4}, "U 5f": {"electrons_per_atom": 2.8, "centre_eV": -1.71, "lower_mark_eV": -4.9, "upper_mark_eV": -0.3}, "O 2p": {"electrons_per_atom": 4.9, "centre_eV": -4.61, "lower_mark_eV": -5.8, "upper_mark_eV": -3.6}}, "shares_within_0.3_eV_of_the_valence_band_top_percent": {"U 5f": 86, "O 2p": 9, "Ba 5d": 2, "U 6d": 2, "the rest": 1}, "shares_within_0.3_eV_of_the_conduction_band_bottom_percent": {"U 5f": 45, "Ba 5d": 40, "O 2p": 3, "U 6d": 3, "the rest": 8}, "shares_of_the_highest_filled_state_percent": {"U 5f": 85, "O 2p": 12, "Ba 5d": 1, "the rest": 1}, "shares_of_the_lowest_empty_state_percent": {"Ba 5d": 90, "O 2p": 3, "U 6d": 2, "the rest": 5}, "other_spins_edge_below_the_valence_band_top_eV": 3.09, "other_spins_edge_above_the_conduction_band_bottom_eV": 0.02, "top_and_bottom_have_opposite_spins": false}, "structure": {"cell": {"a": 22.712, "b": 4.489, "c": 4.484, "beta": 101.13}, "sites": [["Ba", "2a", 0, 0, 0], ["Ba", "4c", 0.187, 0.9376, 0.1707], ["U", "4c", 0.1005, 0.4501, 0.6002], ["O", "2b", 0, 0.407, 0.5], ["O", "4c", 0.0975, 0.4316, 0.0992], ["O", "4c", 0.0998, 0.9491, 0.6071], ["O", "4c", 0.2002, 0.4727, 0.7297]], "relaxed_in": "r²SCAN+U (U = 1 eV on uranium)", "starting_structure": "a calculated one from the Alexandria database"}, "ground_state": {"method": "r²SCAN+U", "program": "dft", "energy_above_hull_meV_per_atom": 42, "magnetic_order": "ferromagnetic", "kind_of_order_is_decided_in_this_method": false}, "notes_on_the_results": {"notes": ["The highest energy at which Ba 5p holds most of the states is −13.88 eV, and the next band begins 7.30 eV above that.", "The remaining notes are on the crystal's structure and ground state.", "The crystal's relaxation began in space group I4/mmm with 12 atoms in the primitive cell, and didn't keep that symmetry.", "The magnetic order is undecided, since the lowest states are too close to rank with confidence.", "The electrons with a U may settle in several states, and this is the lowest that a search found in this cell. An order of f orbitals can distort a crystal far more here than it really does."]}, "run_times": {"this_property": ["r²SCAN+U single point with density of states, 2 runs (12 atoms, 7×7×7 k-mesh, 13×13×13 k-mesh for the density of states, spin-polarised): 7.1 to 7.8 min each on 16 vCPUs (Intel Xeon).", "Of these, the runs added for the analysis of the shells (methods run: r²SCAN+U) used 2.1 vCPU-hours.", "Of these, the runs added for the analysis of the band edges (methods run: r²SCAN+U) used 1.9 vCPU-hours.", "A calculation may also rest on runs that weren't added for it."]}}